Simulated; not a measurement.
{"formula": "UPtGe", "space_group": "Imm2", "property": "surface energy and work function", "of": {"face": "(0 1 1)", "terminations": ["Ge, with U at 0.14 Å beneath it as cut", "Pt, with U at 0.10 Å beneath it as cut"]}, "method": {"name": "r²SCAN on a slab", "program": "dft", "known_error": "In our r²SCAN tests on four faces of Fe and Ni, work functions were 0.25 to 1.0 eV too low, and Fe's mean surface energy matched measurement; other magnets' are untested."}, "notes": ["The slab was started in the crystal's magnetic order, and no other was tried at the face.", "Its f electrons can settle in other orbitals than the crystal's, which isn't checked directly. In our tests that moved a metal's surface energy by about 0.1 J/m², and made an oxide's far too high.", "The surface stress is rough: in our test on one face of a metal, it went from 0.8 to 1.9 N/m with the mesh and the thickness.", "The moments are sizes, for each element's outermost atoms, however deep those lie. Each is within a sphere whose radius is about 0.4 of its atom's shortest bond, so a change in that bond at the face changes the value by that alone.", "The cut breaks 13.1 U–Ge (3.13 to 3.18 Å), 13.1 U–Pt (3.10 to 3.19 Å), 4.4 Pt–Ge (2.55 Å) and 4.4 U–U (3.65 Å) bonds per nm², for the two new faces together.", "The slab's two sides differ, so its energy and stress are their means, and any pair of numbers is in the order of the terminations.", "The slab is bare and stoichiometric. A learned potential (PET-OMat) chose its cut and starting positions, from which r²SCAN relaxed it, with its middle held. A reconstruction may have been missed, and no other thickness was tried.", "The values leave out spin–orbit coupling.", "The remaining notes are on the crystal's structure and ground state.", "A partly filled 5f shell has several states in r²SCAN, and a calculation can end in one that is up to 0.1 eV per atom above the lowest, with another gap and another ranking of the magnetic orders. In our tests, r²SCAN's volumes for metals with moments on uranium ran from 4% too small to 7% too large.", "DFT can miss strong correlation in the 5f bands of uranium, so the real states at the Fermi level may be quite different.", "r²SCAN can give a metal moments that are too large, or that the real one lacks, and can choose the wrong order."], "caution": "Some of these results are doubtful; see the notes after them.", "structure": {"cell": {"a": 4.375, "b": 7.252, "c": 7.582}, "sites": [["U", "2a", 0, 0, 0], ["U", "2b", 0, 0.5, 0.0559], ["Pt", "4d", 0, 0.2144, 0.3599], ["Ge", "4d", 0, 0.2848, 0.6892]], "relaxed_in": "r²SCAN", "starting_structure": "a measured one from the Crystallography Open Database", "slab": {"atoms": 24, "thickness_A": 10.5, "surface_cell": {"a": 5.68, "b": 8.41, "gamma": 73.9}}}, "values": {"mean_surface_energy_J_per_m2": 1.24, "work_function_eV": [3.2, 3.52], "mean_tensile_surface_stress_averaged_over_directions_N_per_m": 1.1, "outer_atoms_move_out_from_slab_middle_A": [{"Ge": -0.1}, {"Pt": -0.28}], "moment_within_spheres_of_topmost_atoms_μB": [{"U": 2.53}, {"U": 2.39}], "their_moment_within_spheres_in_the_crystal_μB": [{"U": 2.34}, {"U": 2.26}]}, "ground_state": {"method": "r²SCAN", "program": "dft", "energy_above_hull_meV_per_atom": 0, "magnetic_order": "antiferromagnetic"}, "notes_on_the_results": {"notes": ["Those differ slightly, which adds to the error of any difference between the runs, and can by itself fail a check.", "Another cut of this face gives 1.3 J/m², as the mean of its two sides.", "The remaining notes are on the crystal's structure and ground state.", "The ground state's moments on uranium are the spins alone, without the orbital moments that spin–orbit coupling brings. The real moments on uranium, and their order, may be quite different, and in many such metals they vanish."]}, "run_times": {"this_property": ["The learned potential PET-OMat, first guess at the structure, which DFT may not use (12 atoms): 9 s on 4 vCPUs (AMD EPYC).", "The learned potential PET-OMat, screening and relaxations of candidate slabs, 3 runs (at most 96 atoms): from 49 s (1 face) to 3.2 min (12 faces) on 16 vCPUs (AMD EPYC), summing to 5.0 min.", "r²SCAN relaxation in a fixed cell, 2 runs (24 atoms, 35 k-points, spin-polarised, cell with vacuum): 3.9 min (5 steps) and 7.1 min (7 steps) on 16 vCPUs (Intel Xeon).", "r²SCAN single point, 6 runs (spin-polarised): from 1.8 min (12 atoms, 900 k-points) to 10 min (24 atoms, 70 k-points, cell with vacuum) on 16 vCPUs (Intel Xeon), summing to 32 min.", "r²SCAN relaxation in a fixed cell, 3 runs (spin-polarised, cell with vacuum): from 37 min (36 atoms, 25 k-points, 5 steps) to 4.6 h (48 atoms, 25 k-points, 11 steps) on 16 vCPUs (Intel Xeon), summing to 6.2 h.", "r²SCAN relaxation in a fixed cell (36 atoms, 25 k-points, spin-polarised, cell with vacuum, 5 steps): 99 min on 32 vCPUs (Intel Xeon).", "r²SCAN single point (36 atoms, 56 k-points, spin-polarised, cell with vacuum): 48 min on 16 vCPUs (Intel Xeon).", "r²SCAN single point, 3 runs (spin-polarised, cell with vacuum): from 66 min (24 atoms, 100 k-points) to 2.5 h (36 atoms, 56 k-points) on 32 vCPUs (Intel Xeon), summing to 5.0 h.", "r²SCAN relaxation in a fixed cell, with its SCF unconverged (36 atoms, 25 k-points, spin-polarised, cell with vacuum): 27 min on 16 vCPUs (Intel Xeon).", "r²SCAN single point, with its SCF unconverged, 2 runs (spin-polarised, cell with vacuum): 41 min (24 atoms, 100 k-points) and 65 min (36 atoms, 56 k-points) on 16 vCPUs (Intel Xeon).", "Together these used 374 vCPU-hours.", "These runs were for 6 cuts of its faces together."]}}